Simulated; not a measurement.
{"formula": "BaGdCuTe3", "space_group": "Cmcm", "property": "band gap", "method": {"name": "HSE06, without phonons or spin–orbit coupling, but for the values that name the coupling", "program": "dft", "known_error": "In our tests on 80 compounds of Cu or Ag, HSE06 missed the measured gap by 0.35 eV on average, and was usually too narrow."}, "notes": ["That is with the moments along c, and is only an estimate, since a magnet's band edges may be other states in the two methods.", "Coordinates of k are in the reciprocal axes of the conventional cell.", "The remaining notes are on the crystal's structure and ground state.", "r²SCAN+rVV10 can choose the wrong magnetic order, or give one to a crystal that really has none."], "caution": "The crystal's structure or ground state is in some doubt; see the notes after the results.", "structure": {"cell": {"a": 4.427, "b": 14.799, "c": 11.428}, "sites": [["Ba", "4c", 0, 0.2513, 0.25], ["Gd", "4a", 0, 0, 0], ["Cu", "4c", 0, 0.5331, 0.25], ["Te", "4c", 0, 0.9306, 0.25], ["Te", "8f", 0, 0.3618, 0.5633]], "relaxed_in": "r²SCAN+rVV10", "starting_structure": "a calculated one from the Materials Project"}, "values": {"band_gap_eV": 1.15, "gap_type": "indirect", "valence_top_at": "Γ", "conduction_bottom_at": "zone-boundary point k = (0, 1, 0)", "least_direct_gap_eV": 1.46, "least_direct_gap_at": "zone-boundary point k = (0, 1, 0)", "band_gap_with_spin_orbit_eV": 0.95}, "ground_state": {"method": "r²SCAN+rVV10", "program": "dft", "energy_above_hull_meV_per_atom": 0, "band_gap_eV": 0.78, "band_gap_with_spin_orbit_eV": 0.57, "magnetic_order": "antiferromagnetic", "kind_of_order_is_decided_in_this_method": false}, "notes_on_the_results": {"notes": ["The gap with spin–orbit coupling is HSE06's, less the 0.20 eV that the coupling takes from the gap in r²SCAN+rVV10 on this structure.", "The remaining notes are on the crystal's structure and ground state.", "The magnetic order is undecided, since the lowest states are too close to rank with confidence.", "The gap depends on the order: in r²SCAN+rVV10 and on the same k-points, another state, with a net moment of 7.0 μB per formula unit, has a gap that is 0.20 eV narrower."]}, "run_times": {"this_property": ["HSE06 single point with band energies (12 atoms, 24 k-points, bands at 3 k-points, spin-polarised): 41 s on 16 vCPUs (AMD EPYC).", "PBEsol+U single point (12 atoms, 10 k-points, spin-polarised): 17 s on 4 vCPUs (AMD EPYC).", "HSE06 single point (12 atoms, 24 k-points, spin-polarised): 2.5 min on 16 vCPUs (AMD EPYC).", "Together these used 52 vCPU-minutes."]}}